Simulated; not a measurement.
{"formula": "In2O3", "space_group": "Ia-3", "property": "a dopant's or impurity's charge states, levels and formation energy", "of": {"defect": "interstitial Cl"}, "series": ["Guests between the atoms in In2O3 (Ia-3)", "Cl between the atoms in different crystals"], "results": {"r²SCAN": {"method": {"name": "r²SCAN supercell at one k-point, searched from several starting structures in PBEsol, with more supplied afterwards, corrected for its size, and set against HSE06's band edges, with the energies of the states that are stable or nearly so from a larger supercell of 160 atoms", "program": "VASP 6.6.1 for the supercells and the alignment of the band edges, and our DFT code for the host's permittivities, gap in HSE06 and competing phases, with our own scripts for the search, the relaxations and the size correction", "known_error": "As it's run here, against 10 measured levels of interstitials (all in Si or Ge), this method was 0.08 eV off on average, or 7% of the gap (18% at worst), where guessing mid-gap is 27% off. Any that it didn't find in the gap (2) count as at its edge. That passed our mark. The tests of the method as it's run here weren't blind: the calculation, and our rules for which values count, were refined after results on those cases had been seen, though nothing was fitted to them. Formation energies were checked only for 8 interstitial 3d metals in Si, and were 0.43 eV (16%) from measured ones on average, and mostly too low.", "formation_energies": "They are VASP's, all lowered by 0.17 eV, which is our DFT code's difference from it on single points at a charge of +1, each with its own elements. That is because VASP's PAW files here are lighter."}, "values": {"host_band_gap_in_HSE06_eV": 2.6, "stable_charges": [1, -1], "further_charges_may_be_stable": true, "transition_levels": [{"charges": "+1/-1", "above_valence_band_eV": 2.05, "below_conduction_band_eV": 0.55}], "formation_energy_with_fermi_level_at_valence_band_top_eV": {"+1": 2.6, "0": 4.87, "-1": 6.71}, "formation_energy_with_fermi_level_in_mid_gap_eV": 3.91, "growth_for_these_energies": {"favours_the_defect": "most", "chemical_potentials_from_elements_at_0_K_eV": {"Cl": -1.2}, "in_equilibrium_with": ["Cl₂ gas at 1000 K and 1 bar"]}, "capture_of_a_carrier": {"charge_before": -1, "captures": "hole", "zero_phonon_line_eV": 1.84, "relaxation_energy_eV": 0.7, "mean_phonon_energy_meV": null, "huang_rhys_factor": null, "classical_barrier_to_nonradiative_capture_eV": 0.46, "emission_peak_if_radiative_eV": 1.14, "emission_width_at_300_K_eV": null}}, "bader_charges": {"method": "Bader's partition of r²SCAN's density in our DFT code, on VASP's structures and spins, in units of e. They are usually much smaller than formal charges.", "by_the_cell's_charge": {"+2": {"guest": -0.62, "nearest_neighbours": [{"element": "In", "count": 4, "mean_charge": 1.94, "in_the_perfect_crystal": 1.96}, {"element": "O", "count": 2, "mean_charge": -0.84, "in_the_perfect_crystal": -1.3}]}, "+1": {"guest": -0.63, "nearest_neighbours": [{"element": "In", "count": 4, "mean_charge": 1.94, "in_the_perfect_crystal": 1.96}, {"element": "O", "count": 3, "mean_charge": -1.09, "in_the_perfect_crystal": -1.3}]}, "−1": {"guest": -0.63, "nearest_neighbours": [{"element": "In", "count": 3, "mean_charge": 1.94, "in_the_perfect_crystal": 1.95}, {"element": "O", "count": 6, "mean_charge": -1.3, "in_the_perfect_crystal": -1.3}]}}}, "second_code": {"method": "Our DFT code repeated the stable states in r²SCAN as single points on VASP's structures and spins, with its own PAW files and its own energies of the elements. It then searched each for a lower electronic state, with the spin free and the atoms held. The structures, the band edges, any change in a larger supercell and any hydrogen-like estimate are taken from the first calculation, so those aren't checked.", "levels_above_valence_band": {"(+1/−1)": {"VASP_eV": 2.05, "dft_eV": 2.06, "difference_as_percent_of_the_gap": 0.4}}, "formation_energy_from_the_elements_in_mid_gap": {"VASP_eV": 2.88, "dft_eV": 2.71, "difference_as_percent": -6.0}, "search_by_charge": {"+2": "It found no state more than 0.05 eV lower.", "+1": "It found no state more than 0.05 eV lower.", "−1": "It found no state more than 0.05 eV lower."}}}, "HSE06": {"method": {"name": "HSE06 supercell at one k-point, with the atoms relaxed from where r²SCAN left them after a search in PBEsol, and also from where the other hybrid did, and from the structures that were supplied afterwards, and corrected for its size, with r²SCAN's changes of energy in a larger supercell of 160 atoms", "program": "Our DFT code, after the semilocal runs in VASP 6.6.1, with our own scripts for the search, the relaxations and the size correction", "known_error": "As it's run here, against 9 measured levels of interstitials (all in Si or Ge), this method was 0.13 eV off on average, or 12% of the gap (28% at worst), where guessing mid-gap is 26% off. Any that it didn't find in the gap (2) count as at its edge. That missed our pass mark, since it lacked over a fifth of the levels. It gave no value for 1 more. The tests of the method as it's run here weren't blind: the calculation, and our rules for which values count, were refined after results on those cases had been seen, though nothing was fitted to them."}, "values": {"host_band_gap_eV": 2.61, "stable_charges": [1, -1], "further_charges_may_be_stable": true, "transition_levels": [{"charges": "+1/-1", "above_valence_band_eV": 2.09, "below_conduction_band_eV": 0.51}]}}, "DD-RSH-CAM": {"method": {"name": "DD-RSH-CAM supercell at one k-point, with the atoms relaxed from where r²SCAN left them after a search in PBEsol, and also from where the other hybrid did, and from the structures that were supplied afterwards, and corrected for its size, with r²SCAN's changes of energy in a larger supercell of 160 atoms", "program": "Our DFT code, after the semilocal runs in VASP 6.6.1, with our own scripts for the search, the relaxations and the size correction", "known_error": "As it's run here, against 9 measured levels of interstitials (all in Si or Ge), this method was 0.23 eV off on average, or 20% of the gap (54% at worst), and mostly too high, where guessing mid-gap is 26% off. Any that it didn't find in the gap (2) count as at its edge. That missed our pass mark, since it lacked over a fifth of the levels. It gave no value for 1 more. The tests of the method as it's run here weren't blind: the calculation, and our rules for which values count, were refined after results on those cases had been seen, though nothing was fitted to them."}, "values": {"host_band_gap_eV": 3.68, "stable_charges": [1, -1], "further_charges_may_be_stable": true, "transition_levels": [{"charges": "+1/-1", "above_valence_band_eV": 2.97, "below_conduction_band_eV": 0.7}]}}}, "agreement": "The functionals r²SCAN, HSE06 and DD-RSH-CAM agree that this defect can turn positive (a donor level) or negative (an acceptor level), and that it is stable at a charge of +1 and −1. A level counts here however deep it is, and needn't dope the crystal. Further charges may be stable in each. The one level that can be compared is (+1/−1): r²SCAN, HSE06 and DD-RSH-CAM put it 79%, 80% and 81% of the way up their gaps, and differ by 2% of the gap. These results aren't independent: they share the structures that were supplied, the hybrids otherwise start from r²SCAN's structures and spins, or from each other's, and try no other charge, and r²SCAN takes HSE06's band edges.", "formation_energy_from_the_elements_in_mid_gap": {"about": "The guest comes from its element at 0 K, and any atom that it replaces returns to its own, so no compound limits their chemical potentials. The Fermi level is in the middle of HSE06's gap, and each method has its own lowest charge there. The elements have r²SCAN's structures and magnetic orders in each method, but for weak moments and moves worth under 0.05 eV, and any change that r²SCAN found in a larger supercell is added in each. Unless it's noted otherwise, the r²SCAN and rev-vdW-DF2 values are VASP's, shifted by our DFT code's difference from it on single points in r²SCAN. The HSE06 value comes from the same code and supercells as its levels, with no dispersion forces. The rev-vdW-DF2 value comes from single points in VASP on r²SCAN's structures and spins, at each charge within 0.5 eV of the lowest in r²SCAN. HSE06's and rev-vdW-DF2's formation energies haven't been checked against measurements.", "r²SCAN": {"program": "VASP, shifted towards our DFT code", "charge": 1, "energy_eV": 2.71}, "HSE06": {"program": "our DFT code", "charge": 1, "energy_eV": 2.75, "by_charge_with_fermi_level_at_valence_band_top_eV": {"+1": 1.45, "−1": 5.63}}, "rev-vdW-DF2": {"program": "VASP, shifted towards our DFT code", "charge": 1, "energy_eV": 2.72}, "agreement": {"on_the_sign": "they agree", "spread_eV": 0.04, "spread_as_percent_of_the_mean_size": 1}}, "explaining_quantities": {"about": "These are for the first supercell, and the charges that came out stable, except those whose energy is only an estimate. Each functional relaxes from the last one's structure, and stops once it's predicted to gain under 8 meV more (16 in r²SCAN, after its first step), so distances may be a few hundredths of an Å off its own minimum, or still the last one's. One k-point can split bonds that should be equal, by as much as 6% for a soft centre in a narrow gap, and so a splitting of that size doesn't show a real distortion. A guest's move off its site may be false too. Orbitals are Kohn–Sham ones at the supercell's one k-point, which misses the band edges, and count from that functional's own valence-band top with no correction for the cell's charge, so they aren't transition levels. The nearest atoms needn't all be bonded.", "host_band_edges_on_r²SCAN's_structure_with_the_mean_potentials_aligned": {"r²SCAN": {"valence_band_top_eV": 0.0, "conduction_band_bottom_eV": 1.66}, "HSE06": {"valence_band_top_eV": -0.75, "conduction_band_bottom_eV": 1.85}}, "host_static_permittivity_in_r²SCAN_principal_values": [10.5, 10.5, 10.5], "r²SCAN": {"moments_and_shares": "within VASP's atomic spheres", "by_charge": {"+2": {"is_settled": false, "no_atom_moved_in_this_functional": true, "nearest_atoms_Å": {"In": [2.39, 2.53, 2.57, 2.64], "O": [2.84, 2.88, 2.92, 2.93]}, "largest_move_of_a_host_atom_Å": 2.85, "the_cell's_moment_μB": 1, "moment_on_the_guest_μB": 0.01, "highest_filled_orbital": {"eV": -0.07, "percent_on_the_guest": 0}, "lowest_empty_orbital": {"eV": 0.47, "percent_on_the_guest": 2}}, "+1": {"nearest_atoms_Å": {"In": [2.41, 2.48, 2.55, 2.67], "O": [2.8, 2.81, 2.86, 3.0]}, "largest_move_of_a_host_atom_Å": 2.69, "the_cell's_moment_μB": 0, "highest_filled_orbital": {"eV": 0.28, "percent_on_the_guest": 2}, "lowest_empty_orbital": {"eV": 2.6, "percent_on_the_guest": 1}}, "-1": {"nearest_atoms_Å": {"In": [2.44, 2.44, 2.44], "O": [2.58, 2.58, 2.58, 2.91, 2.91, 2.92, 3.02, 3.02, 3.03]}, "largest_move_of_a_host_atom_Å": 0.61, "the_cell's_moment_μB": 0, "highest_filled_orbital": {"eV": 0.8, "percent_on_the_guest": 19}, "lowest_empty_orbital": {"eV": 2.78, "percent_on_the_guest": 1}}}}, "HSE06": {"moments_and_shares": "Hirshfeld's and Voronoi's, in our DFT code", "by_charge": {"+2": {"is_settled": false, "nearest_atoms_Å": {"In": [2.4, 2.53, 2.58, 2.64], "O": [2.8, 2.91, 2.91, 2.92]}, "largest_move_of_a_host_atom_Å": 2.81, "the_cell's_moment_μB": 1, "moment_on_the_guest_μB": 0.01, "highest_filled_orbital": {"eV": -0.07, "percent_on_the_guest": 0}, "lowest_empty_orbital": {"eV": 2.22, "percent_on_the_guest": 2}}, "+1": {"nearest_atoms_Å": {"In": [2.4, 2.48, 2.55, 2.67], "O": [2.81, 2.81, 2.87, 3.0]}, "largest_move_of_a_host_atom_Å": 2.68, "the_cell's_moment_μB": 0, "highest_filled_orbital": {"eV": 0.18, "percent_on_the_guest": 3}, "lowest_empty_orbital": {"eV": 3.56, "percent_on_the_guest": 1}}, "-1": {"nearest_atoms_Å": {"In": [2.44, 2.44, 2.44], "O": [2.59, 2.59, 2.59, 2.92, 2.92, 2.92, 3.02, 3.02, 3.02]}, "largest_move_of_a_host_atom_Å": 0.62, "the_cell's_moment_μB": 0, "highest_filled_orbital": {"eV": 0.73, "percent_on_the_guest": 20}, "lowest_empty_orbital": {"eV": 3.72, "percent_on_the_guest": 1}}}}, "DD-RSH-CAM": {"moments_and_shares": "Hirshfeld's and Voronoi's, in our DFT code", "by_charge": {"+3": {"is_settled": false, "nearest_atoms_Å": {"O": [1.55, 1.56, 2.47], "In": [2.65]}, "largest_move_of_a_host_atom_Å": 1.47, "the_cell's_moment_μB": 0, "highest_filled_orbital": {"eV": 0.03, "percent_on_the_guest": 1}, "lowest_empty_orbital": {"eV": 4.44, "percent_on_the_guest": 2}}, "+2": {"is_settled": false, "nearest_atoms_Å": {"In": [2.39, 2.53, 2.58, 2.65], "O": [2.78, 2.91, 2.92, 2.93]}, "largest_move_of_a_host_atom_Å": 2.79, "the_cell's_moment_μB": 1, "moment_on_the_guest_μB": 0.01, "highest_filled_orbital": {"eV": -0.08, "percent_on_the_guest": 0}, "lowest_empty_orbital": {"eV": 4.07, "percent_on_the_guest": 2}}, "+1": {"nearest_atoms_Å": {"In": [2.4, 2.49, 2.56, 2.67], "O": [2.8, 2.81, 2.88]}, "largest_move_of_a_host_atom_Å": 2.68, "the_cell's_moment_μB": 0, "highest_filled_orbital": {"eV": 0.17, "percent_on_the_guest": 3}, "lowest_empty_orbital": {"eV": 4.67, "percent_on_the_guest": 1}}, "-1": {"nearest_atoms_Å": {"In": [2.45, 2.45, 2.45], "O": [2.61, 2.61, 2.61, 2.91, 2.91, 2.92, 3.02, 3.02, 3.02]}, "largest_move_of_a_host_atom_Å": 0.64, "the_cell's_moment_μB": 0, "highest_filled_orbital": {"eV": 0.73, "percent_on_the_guest": 23}, "lowest_empty_orbital": {"eV": 4.83, "percent_on_the_guest": 1}}}}}, "structure": {"host": {"relaxed_in": "r²SCAN", "relaxed_by": "our DFT code", "cell": {"a": 10.157}, "sites": [["In", "8a", 0, 0, 0], ["In", "24d", 0.2839, 0, 0.25], ["O", "48e", 0.0954, 0.1401, 0.6322]], "starting_structure": "a measured one from the Crystallography Open Database"}, "defect_in_r²SCAN": {"supercell_vectors_Å": [[0.0, 0.0, -10.157], [0.0, 10.157, 0.0], [10.157, 0.0, 0.0]], "the_16_nearest_atoms_from_the_guest_by_charge_Å": {"+2, not settled": [["In", 1.71, -1.12, 1.22], ["In", -1.61, -0.94, -1.72], ["In", -1.62, 1.86, 0.73], ["In", 0.91, 1.56, -1.93], ["O", 2.4, 1.5, -0.28], ["O", 0.0, -1.91, 2.16], ["O", -0.11, 2.85, -0.61], ["O", -2.82, 0.48, -0.6], ["O", -0.56, 0.5, -2.94], ["O", 3.08, 0.31, -0.08], ["O", 2.26, -2.24, -0.53], ["O", -2.37, 0.54, 2.18], ["O", -2.4, -2.31, -0.25], ["O", -0.02, -2.21, -2.51], ["O", 2.31, 0.43, 2.56], ["O", -0.43, 2.78, 2.18]], "+1": [["In", 1.86, -0.99, 1.17], ["In", -1.52, -0.85, -1.77], ["In", -1.51, 1.94, 0.69], ["In", 1.08, 1.6, -1.85], ["O", 0.13, -1.82, 2.13], ["O", 2.33, 1.57, -0.17], ["O", -2.73, 0.57, -0.63], ["O", -0.02, 2.93, -0.63], ["O", -0.43, 0.6, -2.95], ["O", 3.14, 0.32, -0.05], ["O", -2.27, 0.63, 2.15], ["O", -2.3, -2.23, -0.29], ["O", 2.37, -2.2, -0.58], ["O", 0.08, -2.14, -2.55], ["O", 2.43, 0.52, 2.6], ["O", -0.33, 2.86, 2.16]], "-1": [["In", 1.06, -2.02, 0.87], ["In", 0.86, 1.08, -2.02], ["In", -2.02, 0.86, 1.07], ["O", -1.26, 2.23, -0.32], ["O", -0.32, -1.25, 2.23], ["O", 2.23, -0.3, -1.27], ["O", -0.36, -0.48, -2.85], ["O", -0.49, -2.85, -0.35], ["O", -2.85, -0.36, -0.48], ["O", 2.33, -0.48, 1.85], ["O", 1.85, 2.34, -0.48], ["O", -0.49, 1.86, 2.34], ["In", -1.77, -1.76, -1.76], ["In", 3.24, 0.69, 0.3], ["In", 0.68, 0.3, 3.25], ["In", 0.29, 3.25, 0.69]]}}}, "notes": {"on all the methods": ["Charges from +3 to −1 were calculated, in a supercell of 80 atoms whose images lie 10.2 Å apart. There, at one mean-value k-point, away from Γ, VASP relaxed 95 defect structures with PBEsol, and then, with r²SCAN, the best at each charge that the defect held. A relaxation stops, often at its first step in the second functional, once it is predicted to gain under 4 meV more in the first or 8 meV in the second (16 after its first step), and that gain is counted. One that runs out of steps may have up to 50 meV left. The size correction (after Kumagai and Oba) uses a static permittivity of 10.5. Of the structures in PBEsol, 60 began from random places, at charges of +3, +2, +1, 0 and −1, and twelve of these came to no usable end. Where PBEsol left other forms near the best there, the lowest few were relaxed in r²SCAN too. Last, ten in PBEsol began from the best structure of a nearby charge. That stage, with its finds carried to nearby charges, lowered the first supercell's own state by 0.08 eV at +1. Since the first supercell's size can decide between close structures, one more of them, at a charge of −1, was relaxed in r²SCAN in a larger one too. No clearly lower state came of that. After all that, two more structures were supplied, since other runs of ours suggested a lower state or a further stable charge. At +2 and +1 there were two that we had reached by relaxations, at this charge or others, from a structure that a separate search of ours by DFT had found for the same defect in another supercell. Each was relaxed in r²SCAN in the first supercell and, if it was sound there, in the larger one, which decides. That lowered r²SCAN's own state by 0.70 eV at +2 and 0.53 eV at +1. Each form that we had reached so was also tried in PBEsol at any nearby charge where it seemed promising, and only the best were supplied.", "But for what was supplied, only its likeliest places and some random ones were calculated, so a lower one may have been missed.", "A guest that takes a host atom's site, and leaves that atom between the others, can count as this defect too, but the search often misses such forms. The values aren't compared with those of the two as separate defects, which may cost less.", "At a charge of +2 and +1 it has in effect taken one O's site in the first supercell, so the atom without a site is the host's.", "Only the nearest neighbours are listed, so longer bonds may be left out.", "Every value leaves out spin–orbit coupling, which in r²SCAN hardly changes the host's gap.", "The host was relaxed with its symmetry kept. On a coarser k-mesh that both codes took, VASP's gap with the supercell's PAW files differs from our DFT code's in HSE06 by +0.003 eV (+0.1%), and in DD-RSH-CAM by −0.003 eV (−0.1%).", "DD-RSH-CAM's share of exact exchange comes from the electronic permittivity in r²SCAN, and wasn't made self-consistent. Fitted to the screening in the random-phase approximation on r²SCAN's bands, its inverse range is 1.40 Å⁻¹.", "The search can still miss a lower structure. In 91 settled defects of a random sample, twelve further random starting structures at each charge that they held lowered the least energy at some Fermi level by over 0.1 eV in 11, in r²SCAN's first supercell. The median of those falls was 0.4 eV (17% of the gap), and the largest 1.9 eV. Counting unstable charges too, 27 of 424 states fell by over 0.1 eV. This record's values include no such further random structures.", "At a charge of +1, the stage with random starts replaced the search's earlier state, for a gain of under 0.5 eV. That earlier state didn't go on to any larger supercell or hybrid, where it could be the lower. ", "To scale any error here, 0.1 eV is 3.8% of this crystal's gap in HSE06. The tests and other runs of ours that the methods' notes cite mostly used earlier builds of the programs."], "on r²SCAN": ["Aligned by the mean electrostatic potential, HSE06's valence-band top lies 0.75 eV below r²SCAN's, and its conduction-band bottom 0.19 eV above r²SCAN's, whose gap is 1.66 eV with the supercell's settings. Unless it is said below, a deep level stays put while those edges move, so its depth changes by that edge's shift.", "With r²SCAN, VASP also relaxed the states that are stable or nearly so in a larger supercell, of 160 atoms whose images lie 14.4 Å apart, and corrected them likewise. That changed their energies by +0.04 eV at +3, +0.02 eV at +2, −0.04 eV at +1, −0.08 eV at 0 and −0.18 eV at −1. The results include those changes, while the structures and the relaxation that follows a capture are the first cell's. Any other charge takes the change of the nearest one that was repeated. Counting from the valence-band top, the first cell alone gave (+2/+1) at 0.69 eV; (+1/−1) at 2.12 eV. Not all of that is settled.", "The level (+1/−1) takes more than one electron at once (negative U), and there the charge 0 lies 0.21 eV higher.", "At a charge of −1, it has 3 In at 2.44 Å and 6 O at 2.58 to 2.92 Å. At a charge of +1, it has 4 In at 2.41 to 2.67 Å and 3 O at 2.80 to 2.86 Å, and one O atom has moved 2.7 Å away from it, and two O have formed a bond of 1.49 Å. At a charge of +2, with one unpaired electron and 71% of the atoms' spin on two O, it has 4 In at 2.39 to 2.64 Å and 2 O at 2.84 to 2.88 Å, and one O atom has moved 2.8 Å away from it, and two O have formed a bond of 1.38 Å.", "At a charge of +3 it or the atoms near it can rearrange, but the best such structure that was found misses being stable by 0.14 eV where it comes nearest: it has 3 O at 1.75 to 1.92 Å, and one In atom has moved 1.6 Å away from it.", "From its element at 0 K, whatever else that would form, it costs 1.20 eV less.", "At a charge of −1 the defect can capture a hole from the valence-band top, which frees 1.84 eV. The atoms then move, by 6.3 amu^½ Å in mass-weighted distance, and give 0.70 eV to phonons, so the emission peaks at 1.14 eV. Of that relaxation, 0.23 eV is the correction for the cell's size, mostly for the ions' polarisation beyond it. The motion and its forces are only those within the cell. The two states' parabolas cross 0.46 eV up, which is the classical barrier to capture without light. Any error in HSE06's gap passes into these energies. This capture is at the level (0/−1), 1.84 eV above the valence-band top and 0.77 eV below the conduction-band bottom. That isn't among the levels above, since the state at a charge of 0 misses being stable by 0.21 eV where it comes nearest. In that state, with one unpaired electron and 80% of the atoms' spin on one O and one Cl, it has 3 O at 2.29 to 2.62 Å and 3 In at 2.37 to 2.68 Å, and one O atom has moved 0.8 Å away from it. With the atoms held, the captured hole's level lies near its band as the supercell's own run has that, which needn't be at the edge from which these energies count. So it may be mixed with that band's states, which would weaken the forces, and the phonons' energy, the Huang–Rhys factor and any emission's width aren't settled. The hole is taken from its band's edge, though by this method it first traps itself in this crystal, by 0.34 eV, which would lower the zero-phonon line by as much. In our tests of an earlier version of this method in GaN, emission peaks were 0.15 to 0.9 eV too low, or 4 to 26% of its gap.", "At a charge of +2 the last hole lies on the host, is repelled by the defect, and is bound by less than the valence-band top moves from r²SCAN to HSE06, so that charge isn't counted. Whether a charge more positive than +1 is stable isn't known, since that turns on an energy that this method can't give.", "These numbers aren't settled, and are only for information. With the Fermi level at the valence-band top, the formation energy came out at 2.11 eV at a charge of +3 and 1.97 eV at +2. Counted from the valence-band top, the runs put the level (+2/+1) at 0.64 eV.", "Cl₂ is taken as no richer than at 1000 K and 1 bar, and all else is at 0 K.", "HSE06 often makes so wide a gap too narrow, by a few tenths of an eV or, in the widest, by over 2 eV, so levels may lie further from one edge or both than is given, and one just inside the true gap may be missed. The edges' error also passes into the formation energies of charged states, and of those with a shallow or localised carrier.", "The chemical potentials rest on energies at 0 K in r²SCAN, by our DFT code, of the elements, the host and any competing phases, each relaxed within its symmetry and searched for lower magnetic states in small cells. Those phases were picked from lists of known and predicted crystals by earlier calculations and learned potentials' estimates, so one may have been missed. Unmeasured cells that seem to be only the host with a little of the guest weren't counted.", "Between the charges +2 and +1 this Cl's Bader charge changes by only 0.01 e, so the carriers that make that difference probably lie mostly on the host's atoms.", "Between the charges +1 and −1 this Cl's Bader charge changes by only 0.01 e, so the carriers that make that difference probably lie mostly on the host's atoms."], "on HSE06": ["Our DFT code then relaxed the perfect cell and eight of the defect's structures in HSE06, on the same lattice. The perfect cell's atoms hardly moved. The valence-band top and the gap of 2.61 eV are HSE06's by our DFT code for the crystal's own cell, whose atoms were relaxed likewise, but on a k-mesh and with its symmetry kept. That hardly changed the gap.", "A charge of +2 isn't counted, since in r²SCAN the last carrier at +2 lies on the host, and is repelled by the defect.", "At each structure's end our DFT code searched for a lower electronic state, with the net spin free. The atoms were held in that search, so it can miss a state that is lower only once they have moved. For the states that count it found none more than 0.03 eV lower.", "At a charge of +2 the defect was also relaxed from the structure and spin that it has in DD-RSH-CAM, which gave no clearly lower state that it holds tightly. Last, this hybrid relaxed the defect straight from each supplied structure. At +2 and +1 that gave the state that counts, whose gain on relaxing is from there.", "With r²SCAN, VASP also relaxed the states that are stable or nearly so in a larger supercell, of 160 atoms whose images lie 14.4 Å apart, and corrected them likewise. That changed their energies by +0.04 eV at +3, +0.02 eV at +2, −0.04 eV at +1, −0.08 eV at 0 and −0.18 eV at −1. HSE06 wasn't run in that cell, and its energies at those charges are given the same changes. Any other charge takes the change of the nearest one that was repeated.", "As the Fermi level rises through the gap, the defect's charge seems to go from +2 to +1, then −1. (+2/+1) isn't settled, and came out 0.64 eV above the valence-band top and 1.96 eV below the conduction-band bottom. (+1/−1) lies 2.09 eV above the valence-band top and 0.51 eV below the conduction-band bottom. It takes more than one electron at once (negative U), and there the charge 0 lies 0.49 eV higher by a hydrogen-like estimate.", "Counting from the valence-band top, the study from r²SCAN's energies, in the same gap, has (+2/+1) at 0.64 eV; (+1/−1) at 2.05 eV. Not all of that study's levels are settled.", "At a charge of −1, it has 3 In at 2.44 Å and 6 O at 2.59 to 2.92 Å. At a charge of +1, it has 4 In at 2.40 to 2.67 Å and 3 O at 2.81 to 2.87 Å, and one O atom has moved 2.7 Å away from it, and two O have formed a bond of 1.47 Å. At a charge of +2, with one unpaired electron and 88% of the atoms' spin on two O, it has 4 In at 2.40 to 2.64 Å and 4 O at 2.80 to 2.92 Å, and one O atom has moved 2.8 Å away from it, and two O have formed a bond of 1.30 Å.", "At a charge of +3 it can rearrange, but the best such structure that was found misses being stable by 0.14 eV where it comes nearest: it has 2 O at 1.59 Å, and one In atom has moved 1.5 Å away from it.", "The defect's own relaxation in HSE06 gained 0.64 eV at +3, 0.15 eV at +2, 0.03 eV at +1, 0.03 eV at 0 and 0.02 eV at −1.", "HSE06 often makes so wide a gap too narrow, by a few tenths of an eV or, in the widest, by over 2 eV, so levels may lie further from one edge or both than is given, and one just inside the true gap may be missed.", "The search can miss holes that are trapped on separate anions, and the hybrid was given a further start for them only where its notes say so, on one choice of atoms. So a state with several holes may lie lower than any here, by some tenths of an eV or more, which would move or add levels on the valence band's side."], "on DD-RSH-CAM": ["Our DFT code then relaxed the perfect cell and eight of the defect's structures in DD-RSH-CAM, on the same lattice. The perfect cell's atoms moved by up to 0.01 Å, which gained 0.03 eV, and the defect's structures were given the same moves beforehand. The valence-band top and the gap of 3.68 eV are DD-RSH-CAM's by our DFT code for the crystal's own cell, whose atoms were relaxed likewise, but on a k-mesh and with its symmetry kept. That hardly changed the gap. DD-RSH-CAM's share of exact exchange falls from 100% at short range to 23% at long range, which is the inverse of the crystal's electronic permittivity, and is half way between at 0.3 Å.", "A charge of +3 or +2 isn't counted, since in r²SCAN the last carrier at +2 lies on the host, and is repelled by the defect.", "At each structure's end our DFT code searched for a lower electronic state, with the net spin free. The atoms were held in that search, so it can miss a state that is lower only once they have moved. For the states that count it found none more than 0.03 eV lower.", "At a charge of +2 the defect was also relaxed from the structure and spin that it has in HSE06, which gave no clearly lower state that it holds tightly. Last, this hybrid relaxed the defect straight from each supplied structure. At +2 and +1 that gave the state that counts, whose gain on relaxing is from there.", "With r²SCAN, VASP also relaxed the states that are stable or nearly so in a larger supercell, of 160 atoms whose images lie 14.4 Å apart, and corrected them likewise. That changed their energies by +0.04 eV at +3, +0.02 eV at +2, −0.04 eV at +1, −0.08 eV at 0 and −0.18 eV at −1. DD-RSH-CAM wasn't run in that cell, and its energies at those charges are given the same changes. Any other charge takes the change of the nearest one that was repeated.", "As the Fermi level rises through the gap, the defect's charge seems to go from +3 to +2, then +1, then −1. (+3/+2) isn't settled, and came out 0.26 eV above the valence-band top and 3.42 eV below the conduction-band bottom. (+2/+1) isn't settled, and came out 1.56 eV above the valence-band top and 2.12 eV below the conduction-band bottom. (+1/−1) lies 2.97 eV above the valence-band top and 0.70 eV below the conduction-band bottom. It takes more than one electron at once (negative U), and there the charge 0 lies 0.49 eV higher.", "Counting from the valence-band top, the study from r²SCAN's energies, in HSE06's gap of 2.6 eV, has (+2/+1) at 0.64 eV; (+1/−1) at 2.05 eV. That puts (+2/+1) 1.97 eV and (+1/−1) 0.55 eV below HSE06's conduction-band bottom. Not all of that study's levels are settled.", "At a charge of −1, it has 3 In at 2.45 Å and 6 O at 2.61 to 2.92 Å. At a charge of +1, it has 4 In at 2.40 to 2.67 Å and 3 O at 2.80 to 2.88 Å, and one O atom has moved 2.7 Å away from it, and two O have formed a bond of 1.44 Å. At a charge of +2, with one unpaired electron and 93% of the atoms' spin on two O, it has 4 In at 2.39 to 2.65 Å and 2 O at 2.78 to 2.91 Å, and one O atom has moved 2.8 Å away from it, and two O have formed a bond of 1.28 Å. At a charge of +3, it has 2 O at 1.55 Å, and one In atom has moved 1.5 Å away from it.", "The defect's own relaxation in DD-RSH-CAM gained 1.16 eV at +3, 0.28 eV at +2, 0.09 eV at +1, 0.11 eV at 0 and 0.05 eV at −1.", "The following capture's numbers are only for information, and aren't settled, since one of its two states isn't counted as stable. At a charge of −1 the defect can capture a hole from the valence-band top, which frees 2.49 eV. The atoms then move, by 6.2 amu^½ Å in mass-weighted distance, and give 1.22 eV to phonons, so the emission peaks at 1.27 eV. Of that relaxation, 0.25 eV is the correction for the cell's size, mostly for the ions' polarisation beyond it. The motion and its forces are only those within the cell. By the forces that set off that motion, the phonons' mean energy is 42 meV, and so the Huang–Rhys factor is 29. That makes the band 0.53 eV wide at half its height in the cold, and 0.65 eV at 300 K. The two states' parabolas cross 0.33 eV up, which is the classical barrier to capture without light. Any error in DD-RSH-CAM's gap passes into these energies. This capture is at the level (0/−1), 2.49 eV above the valence-band top and 1.19 eV below the conduction-band bottom. That isn't among the levels above, since the state at a charge of 0 misses being stable by 0.49 eV where it comes nearest. In that state, with one unpaired electron and 77% of the atoms' spin on one O, it has 6 O at 2.37 to 2.87 Å and 3 In at 2.38 to 2.69 Å, and one O atom has moved 0.9 Å away from it.", "That near the valence-band top, and at so high a charge, (+3/+2) may not lie in the gap at all, given the error of the correction for the cell's size. The study stops at a charge of +3, though the defect may have more electrons to lose. So a level may be missing where the Fermi level is low.", "In our tests on oxides of Zn, Cd or main-group metals, DD-RSH-CAM's gap was usually wider than the measured one, in nine of them by 0.7 eV on average. So this gap may be too wide, and levels may lie nearer one edge or both than is given.", "The search can miss holes that are trapped on separate anions, and the hybrid was given a further start for them only where its notes say so, on one choice of atoms. So a state with several holes may lie lower than any here, by some tenths of an eV or more, which would move or add levels on the valence band's side."]}, "run_times": ["HSE06 single point, with a search for lower states, in our DFT code (80 atoms): 14 s on one H100.", "HSE06 relaxation, with a search for lower states, in our DFT code, 4 runs (80 to 81 atoms): 13 to 28 s each on one H200.", "HSE06 band edges of the host in our DFT code (40 atoms): 54 s on 16 vCPUs (AMD EPYC).", "HSE06 relaxation of the host's own cell in our DFT code (40 atoms): 105 s on 8 vCPUs (AMD EPYC).", "HSE06 band edges of the host in our DFT code (40 atoms): 225 s on 8 vCPUs (Intel Xeon).", "HSE06 relaxation, with a search for lower states, in our DFT code, 2 runs (81 atoms): 545 to 1,734 s each on 8 vCPUs (AMD EPYC).", "DD-RSH-CAM single point, with a search for lower states, in our DFT code (80 atoms): 454 s on 8 vCPUs (AMD EPYC).", "DD-RSH-CAM relaxation, with a search for lower states, in our DFT code (80 atoms): 398 s on 8 vCPUs (AMD EPYC).", "DD-RSH-CAM band edges of the host in our DFT code (40 atoms): 102 s on 16 vCPUs (AMD EPYC).", "DD-RSH-CAM relaxation of the host's own cell in our DFT code (40 atoms): 226 s on 8 vCPUs (Intel Xeon).", "DD-RSH-CAM band edges of the host in our DFT code (40 atoms): 318 s on 8 vCPUs (AMD EPYC).", "DD-RSH-CAM relaxation, with a search for lower states, in our DFT code, 6 runs (81 atoms): 24 to 77 s each on one H200.", "DD-RSH-CAM relaxation, with a search for lower states, in our DFT code, 3 runs (80 to 81 atoms): 26 to 53 s each on one H100.", "HSE06 relaxation, with a search for lower states, in our DFT code, 3 runs (81 atoms): 17 to 36 s each on one H100.", "DD-RSH-CAM single point, with a search for lower states, in our DFT code (81 atoms): 49 s on one H100.", "HSE06 single point of a reference in our DFT code (2 atoms): 6 s on 8 vCPUs (AMD EPYC).", "r²SCAN single point, with a search for lower states, in our DFT code, 4 runs (80 to 81 atoms): 42 to 170 s each on 8 vCPUs (AMD EPYC, AMD EPYC 9755).", "r²SCAN single point of a reference in our DFT code (2 atoms): 4 s on 8 vCPUs (AMD EPYC).", "G₀W₀ of the host in our DFT code (40 atoms): 22 s on 16 vCPUs (AMD EPYC).", "G₀W₀ of a doped supercell in our DFT code (81 atoms): 307 s on 16 vCPUs (Intel Xeon 6975P-C)."]}